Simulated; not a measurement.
{"formula": "C6H21Cl3N2", "space_group": "P2_1", "property": "band gap", "method": {"name": "HSE06, without phonons or spin–orbit coupling, but for the values that name the coupling", "program": "dft", "known_error": "In our tests on crystals of molecules or rare-gas atoms, HSE06's gap was 2 to 4.6 eV narrower than our G₀W₀'s and 3.8 narrower than one measured band gap, though 0.3 above one edge of absorption."}, "notes": ["Coordinates of k are in the reciprocal axes of the conventional cell."], "structure": {"cell": {"a": 5.319, "b": 10.13, "c": 11.111, "beta": 91.29}, "sites": [["C", "2a", 0.1127, 0, 0.4559], ["C", "2a", 0.1081, 0.6603, 0.8393], ["C", "2a", 0.155, 0.1358, 0.6377], ["C", "2a", 0.1716, 0.8931, 0.8951], ["C", "2a", 0.1954, 0.2723, 0.0325], ["C", "2a", 0.2231, 0.6523, 0.4922], ["H", "2a", 0.0215, 0.4426, 0.598], ["H", "2a", 0.0365, 0.0887, 0.186], ["H", "2a", 0.0505, 0.1744, 0.7131], ["H", "2a", 0.0723, 0.9868, 0.9007], ["H", "2a", 0.0915, 0.2402, 0.9521], ["H", "2a", 0.1219, 0.3147, 0.2085], ["H", "2a", 0.1139, 0.4894, 0.3969], ["H", "2a", 0.1355, 0.7259, 0.549], ["H", "2a", 0.1953, 0.0775, 0.4017], ["H", "2a", 0.2128, 0.6268, 0.9189], ["H", "2a", 0.2357, 0.6765, 0.7655], ["H", "2a", 0.2602, 0.9371, 0.4939], ["H", "2a", 0.2393, 0.2156, 0.5867], ["H", "2a", 0.2849, 0.3671, 0.0167], ["H", "2a", 0.2655, 0.8703, 0.9808], ["H", "2a", 0.3002, 0.0678, 0.6697], ["H", "2a", 0.3079, 0.8961, 0.8235], ["H", "2a", 0.3158, 0.6993, 0.4171], ["H", "2a", 0.335, 0.1985, 0.0585], ["H", "2a", 0.3564, 0.5935, 0.545], ["H", "2a", 0.4239, 0.7805, 0.1913], ["N", "2a", 0.0157, 0.2876, 0.1318], ["N", "2a", 0.0225, 0.564, 0.444], ["Cl", "2a", 0.3443, 0.3298, 0.3597], ["Cl", "2a", 0.35, 0.6297, 0.1482], ["Cl", "2a", 0.4896, 0.916, 0.2304]], "relaxed_in": "r²SCAN+rVV10", "starting_structure": "a measured one from the Crystallography Open Database"}, "values": {"band_gap_eV": 7.0, "gap_type": "indirect", "valence_top_at": "zone-boundary point k = (0, 0, 0.5)", "conduction_bottom_at": "Γ", "least_direct_gap_eV": 7.05, "least_direct_gap_at": "Γ", "band_gap_with_spin_orbit_eV": 6.99}, "ground_state": {"method": "r²SCAN+rVV10", "program": "dft", "energy_above_hull_meV_per_atom": 89, "band_gap_eV": 6.09, "magnetic_order": "none"}, "notes_on_the_results": {"notes": ["At their nearest, the two edges' k-points lie 0.28 Å⁻¹ apart.", "The gap with spin–orbit coupling is HSE06's, less the 0.01 eV that the coupling takes from the gap in r²SCAN on this structure.", "The remaining notes are on the crystal's structure and ground state.", "Its volume ends 5% smaller than in the measured structure from which it began. The calculation leaves out thermal and zero-point expansion."]}, "run_times": {"this_property": ["HSE06 single point with band energies (64 atoms, 8 k-points, bands at 4 k-points): 29 s on 16 vCPUs (AMD EPYC).", "r²SCAN single point, 2 runs (64 atoms): 7 s (16 k-points) and 18 s (72 k-points) on 16 vCPUs (AMD EPYC).", "r²SCAN single point with band energies, 3 runs (64 atoms, 16 k-points): from 13 s (bands at 20 k-points) to 27 s (bands at 69 k-points) on 16 vCPUs, summing to 60 s.", "r²SCAN+SOC single point with band energies (64 atoms, 16 k-points, with a search for the band edges over many further k-points): 3.5 min on 16 vCPUs (Intel Xeon).", "Together these used 86 vCPU-minutes.", "Of these, the runs added for a study of the band edges with spin–orbit coupling (methods run: r²SCAN, r²SCAN+SOC) used 78 vCPU-minutes.", "A calculation may also rest on runs that weren't added for it."]}}